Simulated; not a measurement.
{"formula": "Sr2LaTe3", "space_group": "P-3m1", "property": "optical response and colour of a metal", "method": {"name": "r²SCAN+rVV10", "program": "dft", "known_error": "In our tests on 21 metals, its reflectance near 633 nm missed the measured one by 4 percentage points in the median, but by 19 to 28 in copper, TiN and AuAl₂, and in an earlier test by 38 in VN."}, "notes": ["The spectrum is that of independent particles, without local fields or spin–orbit coupling. The free electrons' damping isn't calculated, but taken as 0.1 eV. The transitions between bands are smeared by 0.1 eV, and their lifetimes, which would smooth peaks and dips, are left out.", "A reflectance is a flat surface's at normal incidence, and the colour is that of its mirror reflection in daylight. They and ε are means over polarisations. The film is free-standing and has that mean ε, and the sunlight is AM1.5G. The sphere is far smaller than the wavelength, and a value for a range is a mean over photon energy. The dip is the lowest clear local minimum from 390 to 750 nm, and its place is only rough.", "r²SCAN+rVV10 misplaces the f levels of La, so the transitions from or to them are unreliable.", "The lowest plasmon is taken as the first energy at which ε₁ rises through zero with an ε₂ under 2, or under 5 if that zero is sharp. The strongest peak of energy loss can lie far higher."], "values": {"unscreened_plasma_energy_of_free_electrons_eV": 2.6, "least_unscreened_plasma_energy_over_polarisations_eV": 1.29, "polarisation_of_plasmon_and_onset": "across c", "lowest_plasmon_eV": 1.16, "interband_onset_eV": 0.63, "width_of_clear_window_above_plasmon_eV": 0.0, "reflectance_percent": {"450 nm": 22, "550 nm": 13, "633 nm": 9, "650 nm": 11}, "permittivity_at_633_nm": {"ε1": 2.5, "ε2": 1.5}, "dip_in_reflectance": {"wavelength_nm": 610, "reflectance_percent": 9}, "interband_ε2": {"0.5 eV": 0.26, "0.75 eV": 11, "1 eV": 5.2, "1.25 eV": 1.8, "1.5 eV": 2.8, "2 eV": 1.1, "3 eV": 2.4, "5 eV": 7.4}, "colour_CIELAB": {"L*": 43, "a*": -2, "b*": -19, "C*": 19}, "sunlight_absorbed_by_an_opaque_piece_percent": 74, "daylight_through_a_10_nm_film_percent": 91, "width_of_hyperbolic_range_eV": 0.38, "absorption_of_a_small_sphere_in_water_um2_per_um3": {"400 to 700 nm": 4.2, "700 to 1350 nm": 15}, "mean_interband_ε2_from_800_to_2500_nm": 4.6}, "structure": {"cell": {"a": 4.627, "c": 11.525}, "sites": [["Sr", "2d", "1/3", "2/3", 0.3324], ["La", "1a", 0, 0, 0], ["Te", "1b", 0, 0, 0.5], ["Te", "2d", "1/3", "2/3", 0.8367]], "relaxed_in": "r²SCAN+rVV10", "starting_structure": "a calculated one from the Open Quantum Materials Database"}, "ground_state": {"method": "r²SCAN+rVV10", "program": "dft", "energy_above_hull_meV_per_atom": 30, "magnetic_order": "none"}, "notes_on_the_results": {"notes": ["The free electrons' plasma energy is 2.60 eV (3.0 across c and 1.3 along c). The plasmon is given for light polarised across c, where the crystal conducts best. With the transitions between bands, the lowest plasmon lies at 1.16 eV, where that polarisation's ε₁ rises through zero and ε₂, with the free electrons' part, is 1.6. By axis, the lowest plasmons are: 1.16 eV across c and 1.26 eV (a zero at 0.31 eV is too damped) along c.", "Up to 8 eV, the mean ε₂ of the transitions between bands has local peaks of 14 at 0.8 eV, 3.5 at 1.6 eV, 8.6 at 4.6 eV and 8.8 at 5.7 eV. For light polarised across c, the ε₂ of the transitions between bands first reaches 1 at 0.63 eV. It is over 1 at the plasmon, so no clear window, in which it would stay under 1, opens there.", "At 633 nm, depending on the polarisation, it reflects 8% across c and 13% along c, a contrast of 6 points by the unrounded values.", "Between 0.5 and 5 eV, a small sphere of it in water absorbs with its most prominent peak at 1.02 eV, where its cross-section for each volume is 31 μm² per μm³ and ε is −2.9 + 2.4i for the polarisation that absorbs most. By 5 eV that cross-section has risen further, to 38. The sphere's plasmon needs ε₁ near −3.5 and a small ε₂.", "From 0.36 eV to 0.74 eV the crystal is hyperbolic: ε₁ is negative for one polarisation and positive for another, and in both larger in size than ε₂. The loss matters least at 0.51 eV, where ε is −26 + 7.1i across c and 13 + 1.3i along c. Its lower end is set by the positive ε₁, and just beyond it ε is 3.4 + 3.6i along c. Its upper end is set by the positive ε₁, and just beyond it ε is 25 + 25i along c."]}, "run_times": {"this_property": ["r²SCAN+rVV10 single point with independent-particle optics (6 atoms, 400 k-points, 119 bands, k·p interpolation between the k-points): 2.1 min on 4 vCPUs (Intel Xeon)."]}}